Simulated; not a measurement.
{"formula": "Pt4Ag", "space_group": "I4/mmm", "property": "electric field gradients and quadrupole couplings", "method": {"name": "r²SCAN", "program": "dft", "known_error": "In our tests on 74 crystals, none a known magnet or with a U, 83 quadrupole couplings lay typically 10% from the measured ones, but small ones can be far off, and in four salts with nearly degenerate d orbitals Fe's Mössbauer splittings were mostly 1.6 to 3 times too large."}, "notes": ["Spin–orbit coupling is left out, which can move the gradients at and beside Pt. In our tests it moved some heavy elements' by next to nothing, and Bi's in Bi₂Se₃ by over half.", "The gradients are those of the magnetic state, whose order, uneven filling of the orbitals or slight distortion can give a site a gradient or an asymmetry that the structure's symmetry forbids."], "caution": "Some of these results are doubtful; see the notes after them.", "values": {"sites": null}, "structure": {"cell": {"a": 2.774, "c": 20.331}, "sites": [["Pt", "4e", 0, 0, 0.2014], ["Pt", "4e", 0, 0, 0.3958], ["Ag", "2a", 0, 0, 0]], "relaxed_in": "r²SCAN", "starting_structure": "a calculated one from the Alexandria database"}, "ground_state": {"method": "r²SCAN", "program": "dft", "energy_above_hull_meV_per_atom": 39, "magnetic_order": "ferromagnetic", "kind_of_order_is_decided_in_this_method": false}, "notes_on_the_results": {"notes": ["The gradients are for atoms at rest. Vzz is the tensor's principal value of largest size, in 10²¹ V/m², and η its asymmetry. A site's number counts its element's sites in the structure's order. None is given as a value, since a gradient at Pt didn't settle.", "The gradient at Pt1 didn't settle, since its Vzz of about −0.09 changes by 0.15 on a coarser mesh of k-points.", "The gradient at Pt2 didn't settle, since its Vzz of about +0.04 changes by 0.15 on a coarser mesh of k-points.", "Vzz at other sites: Ag −2.87.", "At another element's site that isn't called unsure, a coarser mesh of k-points may change the gradient by up to a quarter, or by 0.04 × 10²¹ V/m² where it is small.", "The remaining notes are on the crystal's structure and ground state.", "Another structure of this formula, one from the Materials Project in space group R-3m, lies 15 meV per atom below the crystal.", "The magnetic order is undecided, since the lowest states are too close to rank with confidence. DFT often gives a metal weak moments that the real one lacks, so this one's may not be real.", "The moments vanish in a run with spin–orbit coupling, so the magnetic order that is given may exist only without it."]}, "run_times": {"this_property": ["r²SCAN single point with electric field gradients (5 atoms, 5,400 k-points, spin-polarised, 800 eV cutoff): 46 s on 16 vCPUs (AMD EPYC).", "r²SCAN single point with electric field gradients (5 atoms, 2,304 k-points, spin-polarised, 800 eV cutoff): 3.3 min on 4 vCPUs (Intel Xeon).", "Together these used 25 vCPU-minutes."]}}